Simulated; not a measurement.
{"formula": "Na3TcF8", "space_group": "Pm-3m", "property": "relaxed structure and formation energy", "method": {"name": "r²SCAN", "program": "dft", "known_error": "On oxides and halides in our tests, it missed measured formation enthalpies by 0.07 eV per atom and volumes by 1% on average. Its competing phases and elements may have used any of our builds. Put on one zero, their energies agreed within 0.13 meV per atom in nine of ten, but about one magnetic run in fifty ended in another state."}, "notes": ["A learned potential took the relaxation's first steps, and DFT finished it. No distortion of lower symmetry was looked for, except any that an order of spins or orbitals brings, so the crystal may be unstable against one.", "The hull is built from a list of measured and predicted phases of these elements, in the same method. Most of those were relaxed by a learned potential and then loosely by DFT, which in a few left the potential's cell as it was.", "In our tests the cohesive energies of 22 transition metals missed by 0.4 eV per atom on average, and a compound carries its elements' errors in proportion.", "The density takes Tc's mass number as 98.", "The formation energy is relative to bcc Na, hcp Tc and F₂ molecules.", "Our list of phases has no other structure of this formula, so none was compared.", "Technetium has no stable isotope, so this crystal is radioactive.", "Its gap is called direct or indirect in the zone of the magnetic cell, which is twice as large as the crystal's primitive cell and folds its bands.", "r²SCAN can choose the wrong magnetic order, or give one to a crystal that really has none."], "caution": "Some of these results are doubtful; see the notes after them.", "values": {"formation_energy_eV_per_atom": -2.665, "energy_above_hull_meV_per_atom": 19, "cohesive_energy_eV_per_atom": 4.04, "band_gap_eV": 2.59, "gap_is_direct": true, "least_direct_gap_eV": 2.59, "density_g_per_cm3": 3.75, "volume_Å3_per_atom": 11.76, "magnetic_order": "antiferromagnetic", "kind_of_order_is_decided_in_this_method": true, "net_moment_μB_per_formula_unit": 0.0, "dimensions_of_bonding": 3, "is_polar": false, "nearest_neighbours_Å": {"Tc–F": 2.01, "Na–F": 2.35}, "neighbours": {"Na": "8 F at 2.35 Å [NaF₈ cube]", "Tc": "8 F at 2.01 Å [TcF₈ cube]", "F": "1 Tc at 2.01 Å and 3 Na at 2.35 Å"}, "shortest_distances_of_other_pairs_Å": {"Na–Na": 3.68, "Na–Tc": 3.68}, "lowest_mixture_of_other_formulas": [{"formula": "NaTcF6", "space_group": "R-3", "share_of_atoms": 0.667, "formation_energy_eV_per_atom": -2.55, "structure_is_from": "Alexandria"}, {"formula": "NaF", "space_group": "Fm-3m", "share_of_atoms": 0.333, "formation_energy_eV_per_atom": -2.951, "structure_is_from": "the Materials Project"}], "energy_above_that_mixture_meV_per_atom": 19}, "structure": {"cell": {"a": 5.207}, "sites": [["Na", "3c", 0, 0.5, 0.5], ["Tc", "1a", 0, 0, 0], ["F", "8g", 0.2225, 0.2225, 0.2225]], "relaxed_in": "r²SCAN", "before_relaxation": {"source": "a calculated one from the Alexandria database", "space_group": "Pm-3m", "cell": {"a": 5.311}, "sites": [["Na", "3c", 0, 0.5, 0.5], ["Tc", "1a", 0, 0, 0], ["F", "8g", 0.2217, 0.2217, 0.2217]]}}, "notes_on_the_results": {"notes": ["Through its 8 F, Na shares edges with 8 Na and 4 Tc. Through its 8 F, Tc shares edges with 12 Na.", "Without a U, the gap in r²SCAN of a compound with moments on an open d shell can be several times too narrow."]}, "run_times": {"relaxation_and_ground_state": ["The learned potential PET-MAD, first guess at the structure, which DFT may not use (12 atoms): 9 s on 4 vCPUs (AMD EPYC).", "r²SCAN single point, 9 runs: from 4 s (12 atoms, 54 k-points, light settings) to 16 s (24 atoms, 32 k-points, spin-polarised, light settings) on 4 vCPUs (Intel Xeon), summing to 83 s.", "r²SCAN relaxation (12 atoms, 54 k-points, spin-polarised, 5 steps): 12 s on 4 vCPUs (Intel Xeon).", "r²SCAN single point with band energies, 2 runs (24 atoms, 128 k-points, spin-polarised): 13 s (bands at 27 k-points) and 15 s (bands at 20 k-points) on 16 vCPUs (Intel Xeon).", "Together these used 14 vCPU-minutes."]}}